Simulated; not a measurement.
{"formula": "PtCr2O8", "space_group": "C2/m", "property": "infrared spectrum", "method": {"name": "r²SCAN+rVV10, from the harmonic vibrations at Γ and the Born charges, with the response to a field in r²SCAN", "program": "dft", "known_error": "In our tests of r²SCAN on 200 measured infrared and Raman lines of 41 crystals, half of the frequencies were within 1.6% and nine in ten within 7%, soft ones worst, but no intensity was compared with a measurement."}, "notes": ["By symmetry, the optical modes are 9Ag + 6Bg, seen in Raman spectra alone; and 6Au + 9Bu, seen in infrared spectra alone.", "Only a few kinds of bond are examined in naming a mode's motion, so it may also stretch others.", "The lines are at their harmonic, transverse frequencies. Stability away from Γ wasn't calculated. Intensities are areas, averaged over directions and for a mole of the formula as it's written. A relative one has the largest as 100, and is null where symmetry forbids the line. Brackets give the direction of the field that is absorbed. Only the main shares of the kinetic energy are given.", "The values leave out spin–orbit coupling."], "caution": "The crystal's structure or ground state is in some doubt; see the notes after the results.", "values": {"infrared_active_lines": 15, "strongest_line_cm-1": 753, "its_intensity_km_per_mol": 5638, "total_intensity_km_per_mol": 10752, "highest_polar_longitudinal_frequency_cm-1": 1096, "lines": [{"frequency_cm-1": 68, "symmetry": "Bg", "relative_intensity": null, "raman_active": true, "kinetic_energy": "O 92%", "motion": "turns CrO₄ groups"}, {"frequency_cm-1": 115, "symmetry": "Ag", "relative_intensity": null, "raman_active": true, "kinetic_energy": "O 69%, Cr 31%", "motion": "shifts CrO₄ groups"}, {"frequency_cm-1": 158, "symmetry": "Bg", "relative_intensity": null, "raman_active": true, "kinetic_energy": "O 67%, Cr 33%"}, {"frequency_cm-1": 165, "symmetry": "Bu (⊥ b)", "relative_intensity": 0, "raman_active": false, "kinetic_energy": "O 73%, Pt 21%", "motion": "turns CrO₄ groups"}, {"frequency_cm-1": 170, "symmetry": "Ag", "relative_intensity": null, "raman_active": true, "kinetic_energy": "O 58%, Cr 42%", "motion": "shifts CrO₄ groups"}, {"frequency_cm-1": 195, "symmetry": "Au (∥ b)", "relative_intensity": 0, "raman_active": false, "kinetic_energy": "O 98%", "motion": "turns CrO₄ groups"}, {"frequency_cm-1": 224, "symmetry": "Bu (⊥ b)", "relative_intensity": 0, "raman_active": false, "kinetic_energy": "Pt 42%, Cr 32%, O 26%"}, {"frequency_cm-1": 249, "symmetry": "Au (∥ b)", "relative_intensity": 1, "raman_active": false, "kinetic_energy": "Pt 41%, O 40%, Cr 19%"}, {"frequency_cm-1": 267, "symmetry": "Au (∥ b)", "relative_intensity": 0, "raman_active": false, "kinetic_energy": "O 98%", "motion": "turns CrO₄ groups"}, {"frequency_cm-1": 286, "symmetry": "Bg", "relative_intensity": null, "raman_active": true, "kinetic_energy": "O 95%", "motion": "turns CrO₄ groups"}, {"frequency_cm-1": 303, "symmetry": "Ag", "relative_intensity": null, "raman_active": true, "kinetic_energy": "O 72%, Cr 28%"}, {"frequency_cm-1": 320, "symmetry": "Bu (⊥ b)", "relative_intensity": 0, "raman_active": false, "kinetic_energy": "O 93%", "motion": "bends CrO₄ groups"}, {"frequency_cm-1": 330, "symmetry": "Ag", "relative_intensity": null, "raman_active": true, "kinetic_energy": "O 86%", "motion": "bends CrO₄ groups"}, {"frequency_cm-1": 339, "symmetry": "Bu (⊥ b)", "relative_intensity": 0, "raman_active": false, "kinetic_energy": "O 44%, Cr 32%, Pt 24%"}, {"frequency_cm-1": 390, "symmetry": "Au (∥ b)", "relative_intensity": 0, "raman_active": false, "kinetic_energy": "O 87%", "motion": "bends CrO₄ groups"}, {"frequency_cm-1": 395, "symmetry": "Bg", "relative_intensity": null, "raman_active": true, "kinetic_energy": "O 93%", "motion": "bends CrO₄ groups"}, {"frequency_cm-1": 429, "symmetry": "Ag", "relative_intensity": null, "raman_active": true, "kinetic_energy": "O 90%", "motion": "bends CrO₄ groups"}, {"frequency_cm-1": 460, "symmetry": "Bu (⊥ b)", "relative_intensity": 0, "raman_active": false, "kinetic_energy": "O 86%"}, {"frequency_cm-1": 474, "symmetry": "Bg", "relative_intensity": null, "raman_active": true, "kinetic_energy": "O 74%, Cr 26%", "motion": "bends CrO₄ groups"}, {"frequency_cm-1": 502, "symmetry": "Ag", "relative_intensity": null, "raman_active": true, "kinetic_energy": "O 78%, Cr 22%", "motion": "bends CrO₄ groups"}, {"frequency_cm-1": 507, "symmetry": "Au (∥ b)", "relative_intensity": 1, "raman_active": false, "kinetic_energy": "O 78%", "motion": "bends CrO₄ groups"}, {"frequency_cm-1": 526, "symmetry": "Bu (⊥ b)", "relative_intensity": 0, "raman_active": false, "kinetic_energy": "O 76%", "motion": "bends CrO₄ groups"}, {"frequency_cm-1": 753, "symmetry": "Au (∥ b)", "relative_intensity": 100, "raman_active": false, "kinetic_energy": "O 69%, Cr 31%", "motion": "stretches Cr–O antisymmetrically"}, {"frequency_cm-1": 791, "symmetry": "Bu (⊥ b)", "relative_intensity": 49, "raman_active": false, "kinetic_energy": "O 79%, Cr 20%", "motion": "stretches Cr–O antisymmetrically"}, {"frequency_cm-1": 872, "symmetry": "Bu (⊥ b)", "relative_intensity": 20, "raman_active": false, "kinetic_energy": "O 87%", "motion": "stretches Cr–O"}, {"frequency_cm-1": 878, "symmetry": "Ag", "relative_intensity": null, "raman_active": true, "kinetic_energy": "O 92%", "motion": "stretches Cr–O"}, {"frequency_cm-1": 879, "symmetry": "Bg", "relative_intensity": null, "raman_active": true, "kinetic_energy": "O 79%, Cr 21%", "motion": "stretches Cr–O antisymmetrically"}, {"frequency_cm-1": 945, "symmetry": "Ag", "relative_intensity": null, "raman_active": true, "kinetic_energy": "O 84%, Cr 16%", "motion": "stretches Cr–O antisymmetrically"}, {"frequency_cm-1": 1059, "symmetry": "Bu (⊥ b)", "relative_intensity": 16, "raman_active": false, "kinetic_energy": "O 75%, Cr 25%", "motion": "stretches Cr–O antisymmetrically"}, {"frequency_cm-1": 1079, "symmetry": "Ag", "relative_intensity": null, "raman_active": true, "kinetic_energy": "O 73%, Cr 27%", "motion": "stretches Cr–O antisymmetrically"}]}, "structure": {"cell": {"a": 8.384, "b": 5.516, "c": 5.968, "beta": 88.48}, "sites": [["Pt", "2a", 0, 0, 0], ["Cr", "4i", 0.3583, 0, 0.2491], ["O", "4i", 0.2307, 0, 0.04], ["O", "4i", 0.2732, 0, 0.4844], ["O", "8j", 0.0238, 0.251, 0.7658]], "relaxed_in": "r²SCAN+rVV10", "starting_structure": "a calculated one, made by putting other elements into a structure from the Materials Project or the Crystallography Open Database and relaxing it with the learned potential PET-OMat"}, "ground_state": {"method": "r²SCAN+rVV10", "program": "dft", "energy_above_hull_meV_per_atom": 27, "magnetic_order": "none"}, "notes_on_the_results": {"notes": ["The Born charges, as means over directions and each element's atoms, are 3.25 for Pt, 4.34 for Cr and −1.49 for O. A line's dipole needn't follow from the mean Born charges, since their principal values run from 1.80 to 4.67 for Pt, from 3.09 to 5.59 for Cr and from −4.93 to −0.14 for O.", "The remaining notes are on the crystal's structure and ground state.", "In our tests on compounds of Rh, Ir, Pd, Pt or Au with oxygen or a halogen, so narrow a gap in r²SCAN+rVV10 was typically 45 to 65% narrower than HSE06's, which may itself be too wide."]}, "run_times": {"this_property": ["r²SCAN+rVV10 finite-difference Γ-point phonons with their ground state (11 atoms, 180 k-points): 84 s on 16 vCPUs (AMD EPYC).", "r²SCAN DFPT permittivity and Born charges with their ground state (11 atoms, 180 k-points, further k-points of its own for the field's response): 12 s on 16 vCPUs (AMD EPYC).", "Together these used 26 vCPU-minutes."]}}